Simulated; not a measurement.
{"formula": "CaPt4Bi12", "space_group": "Im-3", "property": "relaxed structure and formation energy", "method": {"name": "r²SCAN+rVV10", "program": "dft"}, "notes": ["A learned potential took the relaxation's first steps, and DFT finished it. No distortion of lower symmetry was looked for, except any that an order of spins or orbitals brings, so the crystal may be unstable against one.", "The values with spin–orbit coupling rest on a further run, with no atom moved. All the others leave it out. In our tests on four compounds of Pb, formation energies lay 0.12 eV per atom below measured enthalpies on average without the coupling, and 0.03 below with it.", "The hull is built from a list of measured and predicted phases of these elements, in the same method. Most of those were relaxed by a learned potential and then loosely by DFT, which in a few left the potential's cell as it was.", "In our tests the cohesive energies of 22 transition metals missed by 0.4 eV per atom on average, and a compound carries its elements' errors in proportion.", "Without spin–orbit coupling, which lowers free atoms of Tl, Pb, Bi and Po, the cohesive energy is too high.", "The states at the Fermi level are averaged over about 0.1 eV.", "The formation energy is relative to fcc Ca, fcc Pt and rhombohedral Bi.", "Our list of phases has no other structure of this formula, so none was compared."], "values": {"formation_energy_eV_per_atom": -0.246, "energy_above_hull_meV_per_atom": 61, "cohesive_energy_eV_per_atom": 3.61, "band_gap_eV": 0.0, "states_at_fermi_level_per_eV_per_atom": 0.51, "unenhanced_sommerfeld_coefficient_mJ_per_K2_per_mol_of_atoms": 1.2, "density_g_per_cm3": 11.35, "volume_Å3_per_atom": 28.65, "magnetic_order": "none", "formation_energy_with_spin_orbit_eV_per_atom": -0.174, "band_gap_with_spin_orbit_eV": 0.0, "states_at_fermi_level_with_spin_orbit_per_eV_per_atom": 0.51, "dimensions_of_bonding": 3, "is_polar": false, "nearest_neighbours_Å": {"Pt–Bi": 2.78, "Ca–Bi": 3.68}, "neighbours": {"Ca": "12 Bi at 3.68 Å [distorted icosahedron]", "Pt": "6 Bi at 2.78 Å [octahedron, angles 85 to 95°]", "Bi": "2 Pt at 2.78 Å (126° apart), 2 Bi at 3.12 and 3.25 Å and 1 Ca at 3.68 Å"}, "lowest_mixture_of_other_formulas": [{"formula": "PtBi2", "space_group": "Pbca", "share_of_atoms": 0.706, "formation_energy_eV_per_atom": -0.274, "structure_is_from": "the Materials Project"}, {"formula": "CaBi2", "space_group": "Cmcm", "share_of_atoms": 0.176, "formation_energy_eV_per_atom": -0.641, "structure_is_from": "the Materials Project"}, {"formula": "Bi", "share_of_atoms": 0.118}], "energy_above_that_mixture_meV_per_atom": 61}, "structure": {"cell": {"a": 9.913}, "sites": [["Ca", "2a", 0, 0, 0], ["Pt", "8c", 0.25, 0.25, 0.25], ["Bi", "24g", 0, 0.1576, 0.3361]], "relaxed_in": "r²SCAN+rVV10", "before_relaxation": {"source": "a calculated one from the Alexandria database", "space_group": "Im-3", "cell": {"a": 10.035}, "sites": [["Ca", "2a", 0, 0, 0], ["Pt", "8c", 0.25, 0.25, 0.25], ["Bi", "24g", 0, 0.1584, 0.3363]]}}, "notes_on_the_results": {"notes": ["The relaxed crystal is itself among the listed phases, one from Alexandria.", "No lower state came from starting with parallel or opposed spins."], "on_the_method": {"known_error": "On compounds with a large volume per atom in our tests, it missed measured formation enthalpies by 0.06 eV per atom and volumes by 1.7% on average. Its competing phases and elements may have used any of our builds. Put on one zero, their energies agreed within 0.13 meV per atom in nine of ten, but about one magnetic run in fifty ended in another state."}}, "run_times": {"relaxation_and_ground_state": ["The learned potential PET-MAD, first guess at the structure, which DFT may not use (17 atoms): 19 s on 4 vCPUs (AMD EPYC).", "r²SCAN+rVV10 single point, 2 runs (17 atoms): 24 s (4×4×4 k-mesh, light settings) and 36 s (3×3×3 k-mesh, spin-polarised) on 4 vCPUs (Intel Xeon).", "r²SCAN+rVV10 single point, 6 runs: from 6 s (17 atoms, 6×6×6 k-mesh) to 41 s (34 atoms, 32 k-points, spin-polarised, light settings) on 16 vCPUs, summing to 1.8 min.", "r²SCAN+rVV10 relaxation (17 atoms, 5×5×5 k-mesh, 6 steps): 25 s on 16 vCPUs (Intel Xeon).", "r²SCAN+rVV10 single point with band energies (17 atoms, 5×5×5 k-mesh, bands at 35 k-points): 19 s on 16 vCPUs (Intel Xeon).", "r²SCAN+rVV10 single point with density of states (17 atoms, 32 k-points, 256-point k-mesh for the density of states): 12 s on 16 vCPUs (AMD EPYC).", "r²SCAN+rVV10+SOC single point with density of states (17 atoms, 32 k-points, 256-point k-mesh for the density of states): 24 s on 16 vCPUs (AMD EPYC).", "Together these used 55 vCPU-minutes."]}}